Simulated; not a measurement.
{"title": "The residual resistivity of WC (WC type) with Si on sites of W, 2.9 for each 100 of all its sites, which is 6% of its W sites", "composition, at.%": {"W": 47.1, "C": 50.0, "Si": 2.9}, "the perfect crystal": "WC (WC type), P-6m2 (187)", "series": ["The residual resistivity of WC (WC type) with Si on sites of W", "The residual resistivity of WC (WC type) with defects, about 3 for each 100 of all the crystal's sites", "The residual resistivity of carbides with Si on sites of the other element, about 3 for each 100 of all the crystal's sites"], "method": "The Kubo–Greenwood formula, summed by our own script on the levels and velocities of plane-wave PAW DFT in VASP 6.6.1, in r²SCAN, PBEsol and LDA, all on structures that PBEsol relaxed at 520 eV on 2×2×2 k-points. Each method has one self-consistent run on each cell, on 8 other inequivalent k-points, at 400 eV, with a Gaussian smearing of 0.1 eV and the PBE PAW datasets C, Si and W. The runs have no spin, and no moments were tried. A periodic cell conducts perfectly by itself, so each one's conductivity, as a mean over directions, was summed with an added scattering rate η of 0.1 to 0.5 eV (a Lorentzian's half width), and fitted to 1/(ρ + aη) + cη. The result is the cells' mean ρ, and the extrapolation is our own. The atoms are at rest, so it leaves out phonons, as well as grain boundaries, surfaces, spin–orbit coupling and localisation beyond the cell.", "structures found by": "Three supercells of different shapes each had 102 W and 102 C sites. In each, 6 random W atoms were replaced by Si. Each cell was shaken and relaxed on the learned potential PET-MAD, and PBEsol then relaxed its atoms and its cell. The disorder is frozen in, and wasn't annealed. We didn't calculate whether the crystal would hold so much, or would hold it in this form, so a real film may instead have other defects, clusters or a second phase.", "our tests": "We compared about 680 of our results with about 3 defects for each 100 sites, in PBEsol, with the dilute limit by another method and program, which they needn't match exactly. In hosts with ample carriers, about 530 defects with no spin gave a median of 0.99 times that limit, with four fifths between 0.78 and 1.22 times, and all between 0.3 and 2.5. Another 70 weak scatterers, whose limit is under 5 µΩ·cm, gave 0.8 to 2.3 times, and 34 that were run with spin 0.2 to 1.9. In semimetals and other hosts with few carriers, 46 gave 0.1 to 3.3 times. That leaves out the cases that we call unresolved and ten whose guests lay in another place, and no larger amount was compared. The functionals share these errors, so their spread is no bound on them.", "lab check": "This method narrowly passed its lab check on crystals. r²SCAN (or PBEsol, for three with moments) was off by a factor of 1.32 on average, where our limit for passing is 1.35, against the measured residual resistivities of 21 crystals with 2 to 26% of vacancies or solutes. It gave 0.6 to 1.3 times the measured value, but 3.5 times for one nitride whose perfect crystal is unstable. It put in the right order all ten pairs that differ only in amount, and whose measured values differ by over 20%. None had interstitials or exchanged atoms, and none was of NiAl, TiN, Ru, Mo, Rh or Ir.", "results": {"r²SCAN": {"the residual resistivity, in µΩ·cm": 244, "the same from each cell alone, µΩ·cm": [282, 176, 273], "the same from η of 0.2 to 0.6 eV, µΩ·cm": 257, "the same for the perfect crystal, which should give zero, µΩ·cm": 1.4, "states at the Fermi level, per eV and atom": 0.21, "the perfect crystal's states there": 0.12}, "PBEsol": {"the residual resistivity, in µΩ·cm": 227, "the same from each cell alone, µΩ·cm": [267, 173, 242], "the same from η of 0.2 to 0.6 eV, µΩ·cm": 240, "the same for the perfect crystal, which should give zero, µΩ·cm": 1.1, "states at the Fermi level, per eV and atom": 0.23, "the perfect crystal's states there": 0.15}, "LDA": {"the residual resistivity, in µΩ·cm": 218, "the same from each cell alone, µΩ·cm": [255, 173, 226], "the same from η of 0.2 to 0.6 eV, µΩ·cm": 231, "the same for the perfect crystal, which should give zero, µΩ·cm": 0.9, "states at the Fermi level, per eV and atom": 0.24, "the perfect crystal's states there": 0.16}}, "the methods' range, as % of their mean": 11, "the resistivity over the number of defects for each 100 of all the sites, µΩ·cm": {"r²SCAN": 83, "PBEsol": 77, "LDA": 74}, "each element's rough share of the states at the Fermi level within the atoms' spheres, in r²SCAN, %": {"W": 82, "C": 17, "Si": 1}, "the relaxed cells, in PBEsol": {"density, g/cm³": 15.1, "the perfect crystal's density, g/cm³": 15.8, "swelling over the perfect crystal with as many sites, % by volume (unsure by 0.5 points or more)": -0.5, "the largest principal strain of any cell against the perfect crystal, at equal volumes, % (unsure by up to 2 points)": 0.1, "rms move of the atoms from their sites, Å": 0.03, "shortest and typical distance from an atom of the first element to the nearest of the second, Å": {"Si–Si": [4.07, 5.26], "Si–W": [2.66, 2.76], "Si–C": [2.03, 2.13], "W–W": [2.8, 2.82], "W–C": [2.09, 2.17], "C–C": [2.66, 2.8]}}, "the first cell": {"vectors, Å": [[8.684, -0.002, -8.464], [5.787, 10.024, 5.642], [7.235, -7.517, 8.46]], "atoms, Å": [["C", 15.91, -5.85, 1.44], ["C", 14.5, -3.36, -1.36], ["C", 4.34, -0.83, 4.21], ["C", 10.14, -5.85, 7.02], ["C", 2.9, 1.67, 1.44], ["C", 11.58, 1.67, -4.23], ["C", 8.68, -3.34, 4.24], ["C", 8.68, -3.33, 7.02], ["C", 17.36, -3.33, 1.43], ["C", 7.23, -0.83, 1.41], ["C", 7.23, -0.84, 4.24], ["C", 7.23, -0.84, 7.04], ["C", 13.01, -5.85, 4.19], ["C", 5.78, 1.66, -1.39], ["C", 5.79, 1.67, 1.4], ["C", 5.78, 1.67, 4.23], ["C", 14.47, 1.67, -1.41], ["C", 4.34, 4.18, 1.41], ["C", 4.34, 4.18, 4.23], ["C", 18.8, -0.84, 4.26], ["C", 11.58, -3.34, 1.42], ["C", 11.58, -3.34, 4.22], ["C", 11.57, -3.34, 7.04], ["C", 10.13, -0.83, -1.42], ["C", 10.13, -0.83, 1.41], ["C", 10.13, -0.84, 4.23], ["C", 10.13, -0.83, 7.06], ["C", 10.11, -0.84, 9.84], ["C", 8.69, 1.67, -4.27], ["C", 8.69, 1.67, -1.38], ["C", 8.68, 1.67, 1.41], ["C", 8.68, 1.67, 4.23], ["C", 8.68, 1.67, 7.05], ["C", 17.37, 1.67, 1.41], ["C", 7.23, 4.18, -1.39], ["C", 7.24, 4.18, 1.41], ["C", 7.24, 4.17, 4.23], ["C", 7.23, 4.18, 7.06], ["C", 13.03, -0.84, 9.85], ["C", 5.79, 6.68, 4.26], ["C", 14.47, 6.68, -1.41], ["C", 14.47, -3.35, 1.39], ["C", 14.47, -3.35, 4.21], ["C", 13.03, -0.85, -1.39], ["C", 13.03, -0.84, 1.4], ["C", 13.03, -0.84, 4.23], ["C", 13.03, -0.83, 7.05], ["C", 11.58, 1.67, -1.42], ["C", 11.58, 1.67, 1.41], ["C", 11.57, 1.66, 4.23], ["C", 11.57, 1.67, 7.05], ["C", 11.58, 1.68, 9.85], ["C", 20.26, 1.68, 4.26], ["C", 10.13, 4.17, -4.23], ["C", 10.13, 4.17, -1.42], ["C", 10.13, 4.17, 1.41], ["C", 10.13, 4.17, 4.23], ["C", 10.13, 4.18, 7.05], ["C", 10.13, 4.18, 9.88], ["C", 15.91, -0.83, 7.05], ["C", 8.68, 6.68, 1.41], ["C", 8.69, 6.68, 4.23], ["C", 8.68, 6.68, 7.06], ["C", 11.57, -3.35, -4.24], ["C", 7.23, 9.19, 4.23], ["C", 1.45, -0.84, 1.4], ["C", 15.92, -0.84, 1.42], ["C", 15.92, -0.84, 4.23], ["C", 14.47, 1.67, 1.42], ["C", 14.47, 1.67, 4.22], ["C", 14.47, 1.68, 7.05], ["C", 14.46, 1.67, 9.88], ["C", 13.03, 4.18, -1.41], ["C", 13.02, 4.17, 1.39], ["C", 13.01, 4.17, 4.26], ["C", 13.02, 4.18, 7.05], ["C", 13.03, 4.18, 9.88], ["C", 7.21, -5.85, 7.02], ["C", 11.58, 6.68, -1.41], ["C", 11.58, 6.68, 1.42], ["C", 11.58, 6.69, 4.22], ["C", 5.79, -3.34, 1.42], ["C", 5.81, -3.35, 4.19], ["C", 10.13, 9.19, 1.41], ["C", 4.34, -0.84, -1.41], ["C", 4.34, -0.84, 1.41], ["C", 17.37, 1.67, 4.23], ["C", 17.36, 1.67, 7.04], ["C", 15.93, 4.17, 1.4], ["C", 15.91, 4.17, 4.21], ["C", 15.9, 4.18, 7.07], ["C", 10.13, -5.85, 4.23], ["C", 14.47, 6.68, 1.39], ["C", 8.69, -3.32, -1.37], ["C", 8.68, -3.34, 1.4], ["C", 13.02, 9.19, -1.42], ["C", 7.24, -0.83, -4.22], ["C", 7.24, -0.83, -1.42], ["C", 18.82, 4.18, 4.2], ["C", 13.02, -5.85, 1.43], ["C", 11.57, -3.34, -1.42], ["C", 10.13, -0.83, -4.22], ["Si", 8.76, -5.01, 8.5], ["Si", 11.58, -5.0, 0.03], ["Si", 7.22, 2.55, -2.84], ["Si", 12.98, -2.41, -2.84], ["Si", 11.62, -0.01, 11.28], ["Si", 14.49, 4.96, 2.79], ["W", 7.23, -7.51, 8.46], ["W", 5.78, -5.01, 5.65], ["W", 4.34, -2.51, 2.84], ["W", 2.9, 0.0, -2.82], ["W", 2.88, 0.0, 0.0], ["W", 2.9, 0.0, 2.82], ["W", 8.68, -5.01, 2.81], ["W", 8.68, -5.02, 5.65], ["W", 7.24, -2.5, 0.0], ["W", 7.23, -2.51, 2.83], ["W", 7.22, -2.51, 5.65], ["W", 13.02, -7.51, 2.81], ["W", 5.8, 0.0, -2.83], ["W", 5.79, 0.0, 0.0], ["W", 5.79, 0.0, 2.82], ["W", 5.79, 0.0, 5.64], ["W", 4.34, 2.5, -0.01], ["W", 4.34, 2.5, 2.81], ["W", 10.13, -2.5, 11.28], ["W", 11.57, -5.02, 2.8], ["W", 11.58, -5.01, 5.63], ["W", 10.14, -2.51, -2.81], ["W", 10.14, -2.51, -0.01], ["W", 10.13, -2.51, 2.81], ["W", 10.12, -2.51, 5.64], ["W", 10.12, -2.51, 8.46], ["W", 8.68, 0.01, -5.65], ["W", 8.68, 0.01, -2.83], ["W", 8.69, 0.0, -0.01], ["W", 8.68, 0.0, 2.82], ["W", 8.68, 0.0, 5.64], ["W", 8.68, 0.0, 8.47], ["W", 7.23, 2.5, -0.02], ["W", 7.23, 2.51, 2.82], ["W", 7.23, 2.5, 5.64], ["W", 5.8, 5.01, 0.0], ["W", 5.78, 5.02, 2.82], ["W", 5.79, 5.02, 5.64], ["W", 14.47, -5.02, 0.0], ["W", 14.47, -5.02, 2.82], ["W", 13.04, -2.52, -0.01], ["W", 13.03, -2.51, 2.82], ["W", 13.03, -2.52, 5.64], ["W", 11.57, -0.01, -2.82], ["W", 11.58, -0.01, -0.01], ["W", 11.58, 0.0, 2.82], ["W", 11.58, -0.01, 5.64], ["W", 11.57, 0.0, 8.48], ["W", 10.13, 2.5, -5.66], ["W", 10.12, 2.5, -2.83], ["W", 10.13, 2.5, -0.01], ["W", 10.13, 2.5, 2.82], ["W", 10.12, 2.5, 5.64], ["W", 10.13, 2.5, 8.47], ["W", 8.68, 5.0, -2.82], ["W", 8.68, 5.01, -0.01], ["W", 8.69, 5.01, 2.82], ["W", 8.68, 5.01, 5.65], ["W", 8.68, 5.01, 8.48], ["W", 7.23, 7.52, 2.82], ["W", 7.23, 7.51, 5.64], ["W", 15.92, -2.52, 0.0], ["W", 15.92, -2.51, 2.82], ["W", 14.47, -0.02, -0.01], ["W", 14.48, 0.0, 2.82], ["W", 14.47, 0.0, 5.64], ["W", 14.47, 0.0, 8.46], ["W", 13.02, 2.5, -2.82], ["W", 13.02, 2.51, 0.0], ["W", 13.03, 2.5, 2.82], ["W", 13.02, 2.51, 5.64], ["W", 13.02, 2.5, 8.47], ["W", 13.02, 2.5, 11.29], ["W", 11.58, 5.02, -2.83], ["W", 11.58, 5.01, 0.0], ["W", 11.58, 5.01, 2.82], ["W", 11.58, 5.01, 5.64], ["W", 11.58, 5.02, 8.47], ["W", 10.13, 7.52, 0.0], ["W", 10.13, 7.52, 2.82], ["W", 10.12, 7.52, 5.65], ["W", 17.37, 0.0, 2.82], ["W", 17.36, -0.01, 5.63], ["W", 15.92, 2.51, 0.01], ["W", 15.92, 2.52, 2.83], ["W", 15.92, 2.52, 5.63], ["W", 15.91, 2.51, 8.45], ["W", 14.47, 5.0, 0.02], ["W", 14.47, 5.02, 5.62], ["W", 13.02, 7.53, -2.84], ["W", 13.03, 7.51, 0.0], ["W", 13.04, 7.51, 2.82], ["W", 18.81, 2.5, 2.83], ["W", 18.81, 2.51, 5.64], ["W", 17.38, 5.02, 2.84], ["W", 15.92, 7.51, 0.01]]}, "run_times": ["relaxations with the learned potential PET-MAD, and not DFT, 4 runs (204 atoms): 20 to 57 s each on 4 vCPUs (Intel Xeon).", "PBEsol relaxation, in VASP, 4 runs (204 atoms): 679 to 3,429 s each on 32 vCPUs (AMD EPYC).", "r²SCAN single point with optical matrix elements, in VASP, 6 runs (204 atoms): 1,204 to 1,584 s each on 32 vCPUs (AMD EPYC).", "PBEsol single point with optical matrix elements, in VASP, 6 runs (204 atoms): 665 to 1,366 s each on 32 vCPUs (AMD EPYC, Intel Xeon).", "LDA single point with optical matrix elements, in VASP, 6 runs (204 atoms): 675 to 1,271 s each on 32 vCPUs (AMD EPYC, Intel Xeon)."]}